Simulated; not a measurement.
{"formula": "Cu2ZnSiSe4", "space_group": "I-42m", "property": "infrared spectrum", "method": {"name": "r²SCAN, from the harmonic vibrations at Γ and the Born charges", "program": "dft", "known_error": "In our tests of r²SCAN on 200 measured infrared and Raman lines of 41 crystals, half of the frequencies were within 1.6% and nine in ten within 7%, soft ones worst, but no intensity was compared with a measurement."}, "notes": ["By symmetry, the optical modes are 2A1 + 2B1, seen in Raman spectra alone; 4B2 + 6E, seen in both Raman and infrared spectra; and A2, seen in neither.", "Only a few kinds of bond are examined in naming a mode's motion, so it may also stretch others.", "The lines are at their harmonic, transverse frequencies. Stability away from Γ wasn't calculated. Intensities are areas, averaged over directions and for a mole of the formula as it's written. A relative one has the largest as 100, and is null where symmetry forbids the line. Brackets give the direction of the field that is absorbed. Only the main shares of the kinetic energy are given.", "The remaining notes are on the crystal's structure and ground state.", "r²SCAN puts Cu's and Ag's filled d levels too high, so such a compound's gap is typically 0.6 to 1.1 eV too narrow, and can close."], "structure": {"cell": {"a": 5.521, "c": 11.083}, "sites": [["Cu", "4d", 0, 0.5, 0.25], ["Zn", "2a", 0, 0, 0], ["Si", "2b", 0, 0, 0.5], ["Se", "8i", 0.2367, 0.2367, 0.3748]], "relaxed_in": "r²SCAN", "starting_structure": "a calculated one from the Materials Project"}, "values": {"infrared_active_lines": 10, "strongest_line_cm-1": 375, "its_intensity_km_per_mol": 679, "total_intensity_km_per_mol": 1488, "highest_polar_longitudinal_frequency_cm-1": 417, "lines": [{"frequency_cm-1": 64, "symmetry": "E (⊥ c)", "relative_intensity": 0, "raman_active": true, "kinetic_energy": "Se 39%, Cu 31%, Zn 29%"}, {"frequency_cm-1": 74, "symmetry": "B1", "relative_intensity": null, "raman_active": true, "kinetic_energy": "Cu 73%, Se 27%"}, {"frequency_cm-1": 101, "symmetry": "E (⊥ c)", "relative_intensity": 0, "raman_active": true, "kinetic_energy": "Cu 59%, Se 34%"}, {"frequency_cm-1": 102, "symmetry": "B2 (∥ c)", "relative_intensity": 0, "raman_active": true, "kinetic_energy": "Zn 53%, Se 35%"}, {"frequency_cm-1": 159, "symmetry": "B2 (∥ c)", "relative_intensity": 6, "raman_active": true, "kinetic_energy": "Cu 73%, Se 25%", "motion": "stretches Cu–Se"}, {"frequency_cm-1": 165, "symmetry": "E (⊥ c)", "relative_intensity": 27, "raman_active": true, "kinetic_energy": "Cu 38%, Zn 32%, Se 28%", "motion": "stretches Cu–Se"}, {"frequency_cm-1": 180, "symmetry": "A2", "relative_intensity": null, "raman_active": false, "kinetic_energy": "Se 100%", "motion": "stretches Cu–Se"}, {"frequency_cm-1": 186, "symmetry": "A1", "relative_intensity": null, "raman_active": true, "kinetic_energy": "Se 100%"}, {"frequency_cm-1": 197, "symmetry": "E (⊥ c)", "relative_intensity": 11, "raman_active": true, "kinetic_energy": "Se 63%, Cu 37%", "motion": "stretches Cu–Se"}, {"frequency_cm-1": 199, "symmetry": "E (⊥ c)", "relative_intensity": 21, "raman_active": true, "kinetic_energy": "Se 62%, Zn 26%"}, {"frequency_cm-1": 211, "symmetry": "A1", "relative_intensity": null, "raman_active": true, "kinetic_energy": "Se 100%"}, {"frequency_cm-1": 217, "symmetry": "B2 (∥ c)", "relative_intensity": 5, "raman_active": true, "kinetic_energy": "Se 67%, Zn 33%"}, {"frequency_cm-1": 221, "symmetry": "B1", "relative_intensity": null, "raman_active": true, "kinetic_energy": "Se 73%, Cu 27%", "motion": "stretches Cu–Se"}, {"frequency_cm-1": 375, "symmetry": "E (⊥ c)", "relative_intensity": 100, "raman_active": true, "kinetic_energy": "Si 84%, Se 16%", "motion": "stretches Si–Se"}, {"frequency_cm-1": 403, "symmetry": "B2 (∥ c)", "relative_intensity": 48, "raman_active": true, "kinetic_energy": "Si 83%", "motion": "stretches Si–Se"}]}, "ground_state": {"method": "r²SCAN", "program": "dft", "energy_above_hull_meV_per_atom": 6, "magnetic_order": "none"}, "notes_on_the_results": {"notes": ["The Born charges, as means over directions and each element's atoms, are 0.84 for Cu, 2.20 for Zn, 2.66 for Si and −1.64 for Se. A line's dipole needn't follow from the mean Born charges, since their principal values run from 1.57 to 2.52 for Zn and from −2.51 to −0.99 for Se.", "The remaining notes are on the crystal's structure and ground state.", "Another structure of this formula, one from the Materials Project in space group I-4, lies 6 meV per atom below the crystal."]}, "run_times": {"this_property": ["r²SCAN DFPT Γ-point phonons, permittivity and Born charges with their ground state (8 atoms, 245 k-points, 980-point k-mesh for the density and further k-points of its own for the field's response): 69 s on 16 vCPUs (AMD EPYC)."]}}